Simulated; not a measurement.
{"formula": "Li2NpZr2S6", "space_group": "C2/m", "property": "magnetic ground state among collinear orders", "method": {"name": "r²SCAN", "program": "dft", "known_error": "On compounds of Ce, Yb and the actinides in our tests, it told rightly whether a magnet has a net moment or is an antiferromagnet in 29 of 41, and gave moments to 30 of 43 that have no magnetic order."}, "notes": ["The moments are spins alone, and a site's is that within a sphere whose radius is about 0.4 of its atom's shortest bond.", "The values with spin–orbit coupling rest on a further run, with no atom moved and the spins started along c. All the others leave it out. A small change in an actinide's spin doesn't show that the coupling matters little.", "A partly filled 5f shell has several states in r²SCAN, and a calculation can end in one that is up to 0.1 eV per atom above the lowest, with another gap and another ranking of the magnetic orders. In our tests, r²SCAN's volumes for metals with moments on uranium, plutonium or americium ran from 6% too small to 15% too large.", "The moments on neptunium are the spins alone, without the orbital moment, which opposes the spin and is usually as large or larger. The real moments on neptunium, and their order, may be quite different, and in many such metals they vanish.", "r²SCAN can give a metal moments that are too large, or that the real one lacks, and can choose the wrong order."], "caution": "Some of these results are doubtful; see the notes after them.", "values": {"magnetic_order": "antiferromagnetic", "kind_of_order_is_decided_in_this_method": true, "net_moment_μB_per_formula_unit": 0.0, "site_moments_μB": {"Np": [3.46, -3.46], "Zr": [0.05, -0.05]}, "with_spin_orbit": {"sizes_of_spin_moments_μB": {"Np": 3.29}}, "without_it_on_the_same_k_points": {"sizes_of_spin_moments_μB": {"Np": 3.46}}, "list_of_orders": [{"order": "the ground state's order (spins opposed in none of the Np–Np pairs at 6.51 Å, all at 6.54 Å and all at 6.56 Å)", "energy_meV_per_magnetic_atom": -12.8}, {"order": "spins opposed in none of the Np–Np pairs at 6.51 Å, none at 6.54 Å and all at 6.56 Å", "energy_meV_per_magnetic_atom": -9.7}, {"order": "spins opposed in all of the Np–Np pairs at 6.51 Å, none at 6.54 Å and half at 6.56 Å", "energy_meV_per_magnetic_atom": -7.2}, {"order": "spins opposed in all of the Np–Np pairs at 6.51 Å, all at 6.54 Å and half at 6.56 Å", "energy_meV_per_magnetic_atom": -5.6}, {"order": "parallel spins", "energy_meV_per_magnetic_atom": 0}]}, "structure": {"cell": {"a": 6.507, "b": 11.396, "c": 6.544, "beta": 109.6}, "sites": [["Li", "4g", 0, 0.168, 0], ["Np", "2c", 0, 0, 0.5], ["Zr", "4h", 0, 0.3354, 0.5], ["S", "4i", 0.2675, 0, 0.2526], ["S", "8j", 0.2456, 0.322, 0.2567]], "relaxed_in": "r²SCAN", "starting_structure": "a calculated one from the Alexandria database"}, "ground_state": {"method": "r²SCAN", "program": "dft", "energy_above_hull_meV_per_atom": 58}, "notes_on_the_results": {"notes": ["By their coarse meshes of k-points, the list's energies can be several meV off.", "Spins are parallel out to 6.51 Å, and opposed in all of the Np–Np pairs at 6.54 Å and in all at 6.56 Å. With its spins parallel, the net moment is 4.39 μB per formula unit, which counts the spin outside the spheres too.", "This is the lowest state found from six collinear starts. The list's distances and energies, per Np, are from rougher runs with fewer k-points, on the structure relaxed from parallel spins. With the full k-points, and relaxed only where that promised a gain, this state lies 8.4 meV per Np below parallel spins. Relaxing this order promised next to no gain, so its structure is the one to which the parallel start relaxed. The list leaves out further states, from −5.0 up.", "The ground state's Fermi level lies about 0.5 eV above a gap of about 0.4 eV, with 2 electrons between them for every 22 atoms. DFT can miss strong correlation in the 5f bands of neptunium, so the real states at the Fermi level may be quite different."]}}